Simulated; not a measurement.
{"formula": "Y3Mg3PdCuAl", "space_group": "P-6", "property": "plasma frequency and Fermi velocity", "method": {"name": "r²SCAN", "program": "The DFT code and BoltzTraP2 26.3.1", "known_error": "In our tests on 28 metals, its plasma frequencies missed the measured ones by 13% in the median and were mostly too high, most of all in the magnets Fe and FeSn, at 1.7 and 2.6 times the measured."}, "notes": ["BoltzTraP2 interpolated the bands from 833 irreducible k-points. The sums over the Fermi surface are at 300 K, without spin–orbit coupling. The plasma frequency is Drude's, unscreened. All electrons are taken to have one mean free path λ, which isn't calculated. Correlations that make electrons heavier are left out."], "values": {"plasma_frequency_eV": 3.57, "rms_fermi_velocity_1e5_m_per_s": 3.57, "resistivity_times_mean_free_path_1e-16_ohm_m2": 15.8, "lowest_plasma_frequency_eV": 2.72, "highest_plasma_frequency_eV": 4.83, "resistivity_times_mean_free_path_along_best_axis_1e-16_ohm_m2": 9.07, "resistivity_times_mean_free_path_along_worst_axis_1e-16_ohm_m2": 25.1}, "structure": {"cell": {"a": 7.666, "c": 3.941}, "sites": [["Y", "3j", 0.3158, 0.0678, 0], ["Mg", "3k", 0.0893, 0.6604, 0.5], ["Pd", "1b", 0, 0, 0.5], ["Cu", "1c", "1/3", "2/3", 0], ["Al", "1f", "2/3", "1/3", 0.5]], "relaxed_in": "r²SCAN", "starting_structure": "a calculated one from the Open Quantum Materials Database"}, "ground_state": {"method": "r²SCAN", "program": "dft", "energy_above_hull_meV_per_atom": 15, "magnetic_order": "none"}, "notes_on_the_results": {"notes": ["The plasma frequency is 2.72 eV in the ab plane and 4.83 along c, with a root mean square of 3.57. On their own k-mesh, these sums have 0.85 states per eV and atom at the Fermi level.", "The resistivity times λ is 25.1 × 10⁻¹⁶ Ω m² in the ab plane and 9.07 along c, with a harmonic mean of 15.8."]}, "run_times": {"this_property": ["r²SCAN single point with band energies (9 atoms, 250 k-points, bands at 56 k-points): 19 s on 4 vCPUs (AMD EPYC).", "r²SCAN single point with band energies, 6 runs (9 atoms, 250 k-points): from 13 s (bands at 126 k-points) to 23 s (bands at 833 k-points) on 16 vCPUs (AMD EPYC), summing to 96 s.", "BoltzTraP2, band interpolation and Boltzmann transport, 4 runs (9 atoms, 6 bands): from 5 s (56 irreducible k-points) to 7 s (833 irreducible k-points) on 4 vCPUs (AMD EPYC), summing to 22 s.", "Together these used 28 vCPU-minutes."]}}